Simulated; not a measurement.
{"formula": "Zr5Si2As2", "space_group": "Cmce", "property": "optical response and colour of a metal", "method": {"name": "r²SCAN", "program": "dft", "known_error": "In our tests on 21 metals, its reflectance near 633 nm missed the measured one by 4 percentage points in the median, but by 19 to 28 in copper, TiN and AuAl₂, and in an earlier test by 38 in VN."}, "notes": ["The spectrum is that of independent particles, without local fields or spin–orbit coupling. The free electrons' damping isn't calculated, but taken as 0.1 eV. The transitions between bands are smeared by 0.1 eV, and their lifetimes, which would smooth peaks and dips, are left out.", "A reflectance is a flat surface's at normal incidence, and the colour is that of its mirror reflection in daylight. They and ε are means over polarisations. The film is free-standing and has that mean ε, and the sunlight is AM1.5G. The sphere is far smaller than the wavelength, and a value for a range is a mean over photon energy.", "The lowest plasmon is taken as the first energy at which ε₁ rises through zero with an ε₂ under 2, or under 5 if that zero is sharp. The strongest peak of energy loss can lie far higher. Over 8 eV ε₁ often grazes zero, so the plasmon can be many eV wide, and another zero could have counted. Its energy hasn't been tested against measurement."], "values": {"unscreened_plasma_energy_of_free_electrons_eV": 2.15, "least_unscreened_plasma_energy_over_polarisations_eV": 1.72, "polarisation_of_plasmon_and_onset": "along a", "lowest_plasmon_eV": 18.19, "interband_onset_eV": null, "reflectance_percent": {"450 nm": 42, "550 nm": 43, "633 nm": 47, "650 nm": 48}, "permittivity_at_633_nm": {"ε1": 1.2, "ε2": 14}, "interband_ε2": {"0.5 eV": 67, "0.75 eV": 48, "1 eV": 37, "1.25 eV": 29, "1.5 eV": 21, "2 eV": 14, "3 eV": 13, "5 eV": 11}, "colour_CIELAB": {"L*": 72, "a*": 2, "b*": 2, "C*": 3}, "sunlight_absorbed_by_an_opaque_piece_percent": 47, "daylight_through_a_10_nm_film_percent": 32, "width_of_hyperbolic_range_eV": 0.0, "absorption_of_a_small_sphere_in_water_um2_per_um3": {"400 to 700 nm": 15, "700 to 1350 nm": 5.8}, "mean_interband_ε2_from_800_to_2500_nm": 39}, "structure": {"cell": {"a": 13.641, "b": 7.129, "c": 7.066}, "sites": [["Zr", "4a", 0, 0, 0], ["Zr", "16g", 0.1345, 0.1663, 0.3338], ["Si", "8f", 0, 0.1249, 0.6242], ["As", "8d", 0.203, 0, 0]], "relaxed_in": "r²SCAN", "starting_structure": "a calculated one from the Alexandria database"}, "ground_state": {"method": "r²SCAN", "program": "dft", "energy_above_hull_meV_per_atom": 0, "magnetic_order": "none"}, "notes_on_the_results": {"notes": ["The free electrons' plasma energy is 2.15 eV (2.4 along a, 2.2 along b and 1.7 along c). The plasmon is given for light polarised along a, where the crystal conducts best. That polarisation's ε₁ first rises through zero at 1.67 eV, but with an ε₂ of 16 that is too damped to count as a plasmon. The lowest zero that is sharp, or has little loss, is the plasmon at 18.19 eV.", "For light polarised along a, the ε₂ of the transitions between bands is already over 1 at 0.3 eV, the lowest energy that is looked at, so no onset is given. A clear window, in which it stays under 1 just above the plasmon, is looked for only where the plasmon lies under 5 eV.", "At 633 nm, by axis, ε is 2.1 + 12i along a, 1.7 + 15i along b and −0.28 + 16i along c. Depending on the polarisation, it reflects 43% along a, 48% along b and 50% along c, a contrast of 7 points.", "The absorption of a small sphere of it in water has no strong, clear peak between 0.5 and 5 eV, but rises to 42 μm² per μm³ by 5 eV. The sphere's plasmon needs ε₁ near −3.5 and a small ε₂.", "From 0.3 eV, the lowest energy that is looked at, to 1.98 eV, ε₁ is negative for one polarisation and positive for another, and that is the widest of several such stretches. But to count as hyperbolic it has to be larger in size than ε₂ in both, and no such range is 0.05 eV wide. Within that stretch it comes nearest at 0.64 eV, where ε is −13 + 60i along a, 2.2 + 50i along b and 22 + 62i along c."]}, "run_times": {"this_property": ["r²SCAN single point with independent-particle optics (18 atoms, 200 k-points, 100-point k-mesh for the optics, 249 bands, k·p interpolation between the k-points): 54 s on 16 vCPUs (AMD EPYC)."]}}